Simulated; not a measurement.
{"formula": "ZrOSe", "space_group": "P2_13", "property": "piezoelectric response", "method": {"name": "r²SCAN, from the Berry phases and stresses of strained cells, the Born charges and the vibrations at Γ, at 0 K", "program": "dft", "known_error": "In our tests of r²SCAN on three crystals like wurtzite, d₃₃ was 2 to 20% from the measured one, and a soft crystal's coefficients, or those whose electrons' and atoms' parts largely cancel, can be much further off."}, "notes": ["The coefficients are the independent ones of one domain, in Voigt's notation, with x along a and y in the plane of a and b. e is for a held strain, and d for a free crystal. Both change sign in the inverted crystal.", "The remaining notes are on the crystal's structure and ground state.", "The gap in r²SCAN is typically 20 to 30% too narrow, by our tests."], "values": {"largest_longitudinal_e_C_per_m2": 0.39, "largest_longitudinal_d_pC_per_N": 3.3, "largest_shear_d_pC_per_N": 5.7, "size_of_hydrostatic_d_pC_per_N": 0.0, "largest_longitudinal_g_mV_m_per_N": 19.5, "largest_thickness_coupling_k2_percent": 0.4, "largest_shear_thickness_coupling_k2_percent": 1.1, "largest_clamped_film_e31f_C_per_m2": 0.39, "largest_harvesting_figure_GPa": 0.89, "e_C_per_m2": {"e14": -0.34}, "d_pC_per_N": {"d14": -5.7}, "elastic_constants_GPa": {"C11": 198, "C12": 101, "C44": 59.9}}, "structure": {"cell": {"a": 5.845}, "sites": [["Zr", "4a", 0.0779, 0.0779, 0.0779], ["O", "4a", 0.6504, 0.6504, 0.6504], ["Se", "4a", 0.3413, 0.3413, 0.3413]], "relaxed_in": "r²SCAN", "starting_structure": "a calculated one from the Materials Project"}, "ground_state": {"method": "r²SCAN", "program": "dft", "energy_above_hull_meV_per_atom": 34, "magnetic_order": "none"}, "notes_on_the_results": {"notes": ["The longitudinal e is largest in size along [111], at −0.39 C/m². Of that, −0.31 comes from the electrons with the atoms held, and −0.08 from the atoms' shifts, to which the vibration at 326 cm⁻¹ (71% O, 18% Zr and 10% Se, by kinetic energy) gives −0.17.", "A plate's most nearly longitudinal thickness vibration has a coupling k² of up to 0.4%, with the plate's normal along [111]. Along it, the static permittivity with the cell held is 18.7, and the stiffness against stretching is 213 GPa. A shear thickness vibration's k² is up to 1.1%, with the normal along (x, y, z) = (0.71, 0.00, 0.71). Its motion is along (x, y, z) = (0.00, 1.00, 0.00), with an e of 0.34 C/m² in size and a stiffness at zero field of 59.9 GPa. The static permittivity along that normal is 18.7.", "In a film that its substrate holds in the plane, the transverse coefficient e₃₁,f, which is the charge on its faces for a stretch in the plane, is up to 0.39 C/m² in size, with the film's normal along (x, y, z) = (0.49, 0.49, 0.72). With that normal, e₃₁,f is +0.39 C/m² for a stretch along (x, y, z) = (0.71, −0.71, 0.00), against +0.27 for one across that. Of the +0.39, +0.31 comes from the electrons with the atoms held, and +0.08 from the atoms' shifts, to which the vibration at 326 cm⁻¹ (71% O, 18% Zr and 10% Se, by kinetic energy) gives +0.17. The harvesting figure e₃₁,f²/ε is up to 0.89 GPa, with the normal along (x, y, z) = (0.50, 0.50, 0.71), where the film's relative permittivity is 18.8.", "In size, the largest longitudinal d is 3.3 pC/N, along [111]. The largest voltage coefficient g of a plate with electrodes on its faces, which is d over the free crystal's permittivity, both along its normal, is 19.5 mV m/N, along [111]. The largest shear coefficient of any cut is 5.7 pC/N in size, with the field along [001], and the shear in the plane normal to the field. The crystal isn't polar, so an equal pressure on all sides gives no polarisation.", "The remaining notes are on the crystal's structure and ground state.", "An estimate puts this formula's other structure higher. It rests on a stored DFT result in the DFT code's r²SCAN+rVV10, shifted by a fit to the scale of the DFT code's r²SCAN. Only the shift depends on a structure that a learned potential relaxed."]}, "run_times": {"this_property": ["r²SCAN DFPT Γ-point phonons, permittivity and Born charges with their ground state (12 atoms, 5×5×5 k-mesh, further k-points of its own for the field's response): 74 s on 4 vCPUs (AMD EPYC 9R45).", "r²SCAN single point with Berry-phase polarisation, 3 runs (12 atoms, 5×5×5 k-mesh): 19 to 43 s each on 4 vCPUs (Intel Xeon), summing to 1.7 min.", "Together these used 12 vCPU-minutes."]}}